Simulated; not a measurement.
{"formula": "KLaS2", "space_group": "R-3m", "property": "relaxed structure and formation energy", "method": {"name": "r²SCAN+rVV10", "program": "dft", "known_error": "On compounds with a large volume per atom in our tests, it missed measured formation enthalpies by 0.06 eV per atom and volumes by 1.7% on average. Its competing phases and elements may have used one too. Put on one zero, their energies agreed within 0.13 meV per atom in nine of ten, but about one magnetic run in fifty ended in another state."}, "notes": ["A learned potential took the relaxation's first steps, and DFT finished it. No distortion of lower symmetry was looked for, except any that an order of spins or orbitals brings, so the crystal may be unstable against one.", "The hull is built from a list of measured and predicted phases of these elements, in the same method. Most of those were relaxed by a learned potential and then loosely by DFT, which in a few left the potential's cell as it was.", "The formation energy is relative to bcc K, double hcp La and orthorhombic S₈.", "The gap in r²SCAN+rVV10 is typically 20 to 30% too narrow, by our tests."], "structure": {"cell": {"a": 4.273, "c": 21.747}, "sites": [["K", "3a", 0, 0, 0], ["La", "3b", 0, 0, 0.5], ["S", "6c", 0, 0, 0.2374]], "relaxed_in": "r²SCAN+rVV10", "before_relaxation": {"source": "a measured one from the Crystallography Open Database", "space_group": "R-3m", "cell": {"a": 4.265, "c": 21.929}, "sites": [["K", "3a", 0, 0, 0], ["La", "3b", 0, 0, 0.5], ["S", "6c", 0, 0, 0.2372]]}}, "values": {"formation_energy_eV_per_atom": -2.205, "energy_above_hull_meV_per_atom": 0, "cohesive_energy_eV_per_atom": 5.03, "band_gap_eV": 2.94, "gap_is_direct": false, "least_direct_gap_eV": 3.18, "density_g_per_cm3": 3.51, "volume_Å3_per_atom": 28.66, "magnetic_order": "none", "dimensions_of_bonding": 3, "is_polar": false, "nearest_neighbours_Å": {"La–S": 2.91, "K–S": 3.23}, "neighbours": {"K": "6 S at 3.23 Å [KS₆ octahedron, angles 83 to 97°]", "La": "6 S at 2.91 Å [LaS₆ octahedron, angles 85 to 95°]", "S": "3 La at 2.91 Å and 3 K at 3.23 Å"}, "lowest_mixture_of_other_formulas": [{"formula": "KLa5S8", "space_group": "I-4", "share_of_atoms": 0.7, "formation_energy_eV_per_atom": -2.452, "structure_is_by_analogy": true}, {"formula": "K2S", "space_group": "Fm-3m", "share_of_atoms": 0.3, "formation_energy_eV_per_atom": -1.27, "structure_is_from": "the Materials Project"}], "energy_above_that_mixture_meV_per_atom": -108}, "measured": ["Measured at 300 K: a = 4.265 Å and c = 21.929 Å (Fábry et al., Acta Crystallographica B, 2014; COD 2105798). The relaxed volume is 0.5% smaller. In the measured cell, the relaxed fractional coordinates put every atom within 0.01 Å of its measured place.", "The measured optical gap is 3.82 eV, at room temperature, from the photoluminescence excitation spectrum, on a lightly Eu-doped single crystal, taken here to be of the form with space group R-3m (Jarý et al., Materials, 2015).", "Measured on KLaS2 (R-3m): band gap 3.82 eV (doped, band edge in photoluminescence excitation).", "Measured: volume 28.79 Å³/atom (300 K, diffraction)."], "notes_on_the_results": {"notes": ["Through its 6 S, La shares edges with 6 La. That count leaves out K.", "Learned potentials relaxed some other structures of this formula and put them higher, and DFT didn't calculate them. The nearest is in space group I4_1/amd, and is estimated to lie about 65 meV per atom higher.", "The relaxed crystal is itself among the listed phases, one from the Materials Project, and the Materials Project or the COD lists a sample in its space group.", "No moments survive from a start with parallel spins.", "The band gap is indirect, from Γ to the zone-boundary point k = (0, 0.5, 1). The least direct gap lies at the zone-boundary point k = (0, 0.5, 1). Here k is in the reciprocal axes of the conventional cell."]}, "run_times": {"relaxation_and_ground_state": ["r²SCAN+rVV10 single point, 2 runs (4 atoms): 5 s (392 k-points) and 7 s (108 k-points, spin-polarised) on 4 vCPUs (AMD EPYC).", "r²SCAN+rVV10 relaxation (4 atoms, 108 k-points, 4 steps): 5 s on 4 vCPUs (AMD EPYC).", "r²SCAN+rVV10 single point with band energies, 2 runs (4 atoms, 108 k-points): 5 s (bands at 8 k-points) and 6 s (bands at 68 k-points) on 4 vCPUs (AMD EPYC).", "Together these used 1.9 vCPU-minutes."]}}